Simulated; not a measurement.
{"formula": "La2Te2S", "space_group": "Cmc2_1", "property": "spin–orbit splittings at the band edges", "method": {"name": "r²SCAN with spin–orbit coupling", "program": "dft", "known_error": "In our tests on 11 semiconductors with no atom heavier than tellurium, r²SCAN's split-off energies were typically 5% under the measured ones (in Carrier and Wei, arXiv:cond-mat/0403409), while its gaps are usually too narrow, and its spin splittings have had only one test against measurement (Sakano et al., arXiv:1205.3005)."}, "notes": ["The bands, and so the gap, were made self-consistent with spin–orbit coupling, with no atom moved.", "Coordinates of k are in the reciprocal axes of the conventional cell.", "The remaining notes are on the crystal's structure and ground state.", "The gap in r²SCAN+rVV10 is typically 20 to 30% too narrow, by our tests.", "With spin–orbit coupling a gap in r²SCAN+rVV10 is usually too narrow, so it needn't be nearer the real one than the gap without."], "values": {"r²SCAN_gap_without_the_coupling_eV": 1.54, "r²SCAN_gap_with_the_coupling_eV": 1.39, "valence_top_at": "near k = (0, 0.17, 0)", "conduction_bottom_at": "zone-boundary point k = (0, 1, 0)", "valence_spin_splitting_meV": 17, "valence_spin_splitting_coefficient_α_eV_Å": 0.19, "conduction_spin_splitting_meV": 0, "conduction_spin_splitting_coefficient_α_eV_Å": 0.05}, "structure": {"cell": {"a": 4.541, "b": 17.77, "c": 8.223}, "sites": [["La", "4a", 0, 0.0514, 0], ["La", "4a", 0, 0.3228, 0.0772], ["Te", "4a", 0, 0.3023, 0.4709], ["Te", "4a", 0, 0.4501, 0.8037], ["S", "4a", 0, 0.0955, 0.6607]], "relaxed_in": "r²SCAN+rVV10", "starting_structure": "a calculated one from the Alexandria database"}, "ground_state": {"method": "r²SCAN+rVV10", "program": "dft", "energy_above_hull_meV_per_atom": 41, "magnetic_order": "none"}, "notes_on_the_results": {"notes": ["Without the coupling, neither edge is a threefold level that lies clear of the other bands, so no split-off energy is given.", "Spins at the valence edge: the band's two branches lie 17 meV apart. The edge lies 0.059 Å⁻¹ from Γ, where time reversal makes them meet, and 3.5 meV higher than the band there. Near Γ they part by 2αk, with a linear coefficient α of 0.19 eV Å along [0 1 0], 0.12 along [1 0 0], and next to nothing at right angles to both. The spins turn the opposite way to k as k goes round the point, in Dresselhaus's pattern. Their component along any one axis makes up at most 74% of their squared length, with each direction of k weighted by its splitting squared. But the spin–orbit field that splits the branches keeps less to one axis than the spins do, since they follow it more fully along some axes than along others. The field's share, which is the largest α² over the sum of α² along α's three principal axes, is 70%, and counts as the overall share. Rashba's pattern makes up 6% of the spins' squared length, with the same weights.", "Spins at the conduction edge: the band's two branches lie within 1 meV of each other. Near the zone-boundary point k = (0, 1, 0) they part by 2αk, with a linear coefficient α of 0.05 eV Å across [0 0 1] and next to nothing along it. The spins circle round the point at right angles to k, in Rashba's pattern. Their component along any one axis makes up at most 54% of their squared length, with each direction of k weighted by its splitting squared. Rashba's pattern makes up 100% of the spins' squared length, with the same weights."]}, "run_times": {"this_property": ["r²SCAN single point, 2 runs (10 atoms): 32 s (36 k-points) and 67 s (144 k-points) on 4 vCPUs (Intel Xeon).", "r²SCAN single point with band energies, 3 runs (10 atoms, 36 k-points): from 18 s (bands at 15 k-points) to 35 s (bands at 62 k-points) on 4 vCPUs (AMD EPYC), summing to 73 s.", "r²SCAN+SOC single point with band energies (10 atoms, 36 k-points, with a search for the band edges over many further k-points): 61 s on 16 vCPUs (AMD EPYC).", "Together these used 28 vCPU-minutes."]}}